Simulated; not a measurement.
{"formula": "VCo3Zn2", "space_group": "Cmmm", "property": "plasma frequency and Fermi velocity", "method": {"name": "r²SCAN", "program": "The DFT code and BoltzTraP2 26.3.1", "known_error": "In our tests on 28 metals, its plasma frequencies missed the measured ones by 13% in the median and were mostly too high, most of all in the magnets Fe and FeSn, at 1.7 and 2.6 times the measured."}, "notes": ["BoltzTraP2 interpolated the bands from 261 irreducible k-points. The sums over the Fermi surface are at 300 K, without spin–orbit coupling. The plasma frequency is Drude's, unscreened. All electrons are taken to have one mean free path λ, which isn't calculated. Correlations that make electrons heavier are left out.", "These are the figures of the magnetic order that is given, and can change much with that order.", "The remaining notes are on the crystal's structure and ground state.", "r²SCAN puts the magnetic metals Cr, Fe and Co too low in energy beside many of their compounds, so one that has been made can seem unstable, most of all where that element is among its competing phases.", "r²SCAN can give a metal moments that are too large, or that the real one lacks, and can choose the wrong order."], "structure": {"cell": {"a": 4.086, "b": 12.275, "c": 5.594}, "sites": [["V", "4i", 0, 0.1607, 0], ["Co", "4k", 0, 0, 0.2478], ["Co", "8n", 0, 0.3284, 0.2381], ["Zn", "2b", 0.5, 0, 0], ["Zn", "2c", 0.5, 0, 0.5], ["Zn", "4j", 0, 0.1668, 0.5]], "relaxed_in": "r²SCAN", "starting_structure": "a calculated one from the Alexandria database"}, "values": {"plasma_frequency_eV": 3.04, "rms_fermi_velocity_1e5_m_per_s": 3.42, "resistivity_times_mean_free_path_1e-16_ohm_m2": 19.4, "lowest_plasma_frequency_eV": 1.62, "highest_plasma_frequency_eV": 3.86, "resistivity_times_mean_free_path_along_best_axis_1e-16_ohm_m2": 12.5, "resistivity_times_mean_free_path_along_worst_axis_1e-16_ohm_m2": 49.9}, "ground_state": {"method": "r²SCAN", "program": "dft", "energy_above_hull_meV_per_atom": 34, "magnetic_order": "antiferromagnetic"}, "notes_on_the_results": {"notes": ["The plasma frequency is 3.86 eV along a, 3.20 along b and 1.62 along c, with a root mean square of 3.04. On their own k-mesh, these sums have 0.35 states per eV and atom at the Fermi level.", "The resistivity times λ is 12.5 × 10⁻¹⁶ Ω m² along a, 18.3 along b and 49.9 along c, with a harmonic mean of 19.4."]}, "run_times": {"this_property": ["r²SCAN single point with band energies, 3 runs (12 atoms, 576 k-points, spin-polarised): from 34 s (bands at 102 k-points) to 66 s (bands at 320 k-points) on 16 vCPUs (AMD EPYC), summing to 2.4 min.", "BoltzTraP2, band interpolation and Boltzmann transport, 2 runs (12 atoms, 8 bands): 3 s (102 irreducible k-points) and 3 s (261 irreducible k-points) on 4 vCPUs (Intel Xeon).", "Together these used 39 vCPU-minutes."]}}